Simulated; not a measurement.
{"formula": "Sr3Pd4Ga4", "space_group": "I-43m", "property": "relaxed structure and formation energy", "method": {"name": "r²SCAN", "program": "dft", "known_error": "On alloys and other crystals with few anions or none in our tests, it missed measured formation enthalpies by 0.05 eV per atom and volumes by 1.5% on average. Its competing phases and elements may have used any of our builds. Put on one zero, their energies agreed within 0.13 meV per atom in nine of ten, but about one magnetic run in fifty ended in another state."}, "notes": ["A learned potential took the relaxation's first steps, and DFT finished it. No distortion of lower symmetry was looked for, except any that an order of spins or orbitals brings, so the crystal may be unstable against one.", "The hull is built from a list of measured and predicted phases of these elements, in the same method. Most of those were relaxed by a learned potential and then loosely by DFT, which in a few left the potential's cell as it was.", "In our tests the cohesive energies of 22 transition metals missed by 0.4 eV per atom on average, and a compound carries its elements' errors in proportion.", "The states at the Fermi level are averaged over about 0.1 eV.", "The formation energy is relative to fcc Sr (ferromagnetic in r²SCAN, unlike the real metal; the moments lower that metal by about 8 meV per Sr atom), fcc Pd (ferromagnetic in r²SCAN, unlike the real metal; the moments lower that metal by about 10 meV per Pd atom) and α-Ga.", "Our list of phases has no other structure of this formula, so none was compared."], "structure": {"cell": {"a": 7.861}, "sites": [["Sr", "6b", 0, 0.5, 0.5], ["Pd", "8c", 0.1332, 0.1332, 0.1332], ["Ga", "8c", 0.3128, 0.3128, 0.3128]], "relaxed_in": "r²SCAN", "before_relaxation": {"source": "a calculated one from the Alexandria database", "space_group": "I-43m", "cell": {"a": 7.934}, "sites": [["Sr", "6b", 0, 0.5, 0.5], ["Pd", "8c", 0.1337, 0.1337, 0.1337], ["Ga", "8c", 0.3133, 0.3133, 0.3133]]}}, "values": {"formation_energy_eV_per_atom": -0.728, "energy_above_hull_meV_per_atom": 15, "cohesive_energy_eV_per_atom": 3.74, "band_gap_eV": 0.0, "states_at_fermi_level_per_eV_per_atom": 0.25, "unenhanced_sommerfeld_coefficient_mJ_per_K2_per_mol_of_atoms": 0.59, "density_g_per_cm3": 6.61, "volume_Å3_per_atom": 22.08, "magnetic_order": "none", "dimensions_of_bonding": 3, "is_polar": false, "nearest_neighbours_Å": {"Pd–Ga": 2.45, "Sr–Ga": 3.22}, "neighbours": {"Sr": "8 Ga (4 at 3.22 and 4 at 3.78 Å), 4 Pd at 3.24 Å and 4 Sr at 3.93 Å", "Pd": "4 Ga (1 at 2.45 and 3 at 2.59 Å), 3 Pd at 2.96 Å and 3 Sr at 3.24 Å", "Ga": "4 Pd (1 at 2.45 and 3 at 2.59 Å) and 6 Sr (3 at 3.22 and 3 at 3.78 Å)"}, "lowest_mixture_of_other_formulas": [{"formula": "SrPdGa", "space_group": "P2_1/c", "share_of_atoms": 0.545, "formation_energy_eV_per_atom": -0.72, "structure_is_by_analogy": true}, {"formula": "SrPd3Ga2", "space_group": "P6/mmm", "share_of_atoms": 0.364, "formation_energy_eV_per_atom": -0.812, "structure_is_from": "OQMD"}, {"formula": "SrGa2", "space_group": "P6/mmm", "share_of_atoms": 0.091, "formation_energy_eV_per_atom": -0.602, "structure_is_from": "the Materials Project"}], "energy_above_that_mixture_meV_per_atom": 15}, "notes_on_the_results": {"notes": ["The relaxed crystal is itself among the listed phases, one from Alexandria.", "No lower state came from starting with parallel spins.", "Its electrons could fill whole bands, but these overlap the next by at least 1.22 eV."]}, "run_times": {"relaxation_and_ground_state": ["The learned potential PET-MAD, first guess at the structure, which DFT may not use (11 atoms): 14 s on 4 vCPUs (AMD EPYC).", "r²SCAN single point, 5 runs (11 atoms): from 8 s (5×5×5 k-mesh, light settings) to 17 s (8×8×8 k-mesh) on 4 vCPUs (AMD EPYC), summing to 61 s.", "r²SCAN relaxation (11 atoms, 6×6×6 k-mesh, 4 steps): 16 s on 4 vCPUs (AMD EPYC).", "r²SCAN single point with band energies (11 atoms, 6×6×6 k-mesh, bands at 50 k-points): 22 s on 4 vCPUs (AMD EPYC).", "Together these used 7.5 vCPU-minutes."]}}